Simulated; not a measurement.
{"formula": "MgGa2Te3Se", "space_group": "P1", "property": "infrared spectrum", "method": {"name": "r²SCAN+rVV10, from the harmonic vibrations at Γ and the Born charges, with the response to a field in r²SCAN", "program": "dft", "known_error": "In our tests of r²SCAN on 200 measured infrared and Raman lines of 41 crystals, half of the frequencies were within 1.6% and nine in ten within 7%, soft ones worst, but no intensity was compared with a measurement."}, "notes": ["By symmetry, the optical modes are 18A, seen in both Raman and infrared spectra.", "Only a few kinds of bond are examined in naming a mode's motion, so it may also stretch others.", "The lines are at their harmonic, transverse frequencies. Stability away from Γ wasn't calculated. Intensities are areas, averaged over directions and for a mole of the formula as it's written. A relative one has the largest as 100. Only the main shares of the kinetic energy are given.", "The values leave out spin–orbit coupling.", "The remaining notes are on the crystal's structure and ground state.", "The gap in r²SCAN+rVV10 is typically 20 to 30% too narrow, by our tests.", "With spin–orbit coupling a gap in r²SCAN+rVV10 is usually too narrow, so it needn't be nearer the real one than the gap without."], "caution": "Some of these results are doubtful; see the notes after them.", "values": {"infrared_active_lines": 18, "strongest_line_cm-1": 250, "its_intensity_km_per_mol": 246, "total_intensity_km_per_mol": 1466, "highest_polar_longitudinal_frequency_cm-1": 292, "lines": [{"frequency_cm-1": 60, "symmetry": "A", "relative_intensity": 0, "raman_active": true, "kinetic_energy": "Te 73%"}, {"frequency_cm-1": 65, "symmetry": "A", "relative_intensity": 2, "raman_active": true, "kinetic_energy": "Te 65%, Se 15%"}, {"frequency_cm-1": 80, "symmetry": "A", "relative_intensity": 1, "raman_active": true, "kinetic_energy": "Te 67%, Ga 28%"}, {"frequency_cm-1": 85, "symmetry": "A", "relative_intensity": 3, "raman_active": true, "kinetic_energy": "Te 58%, Ga 21%"}, {"frequency_cm-1": 87, "symmetry": "A", "relative_intensity": 1, "raman_active": true, "kinetic_energy": "Te 46%, Ga 30%, Se 21%"}, {"frequency_cm-1": 98, "symmetry": "A", "relative_intensity": 4, "raman_active": true, "kinetic_energy": "Te 71%, Ga 21%"}, {"frequency_cm-1": 110, "symmetry": "A", "relative_intensity": 3, "raman_active": true, "kinetic_energy": "Se 52%, Te 41%"}, {"frequency_cm-1": 141, "symmetry": "A", "relative_intensity": 0, "raman_active": true, "kinetic_energy": "Te 64%, Se 30%"}, {"frequency_cm-1": 154, "symmetry": "A", "relative_intensity": 0, "raman_active": true, "kinetic_energy": "Te 74%, Se 20%"}, {"frequency_cm-1": 185, "symmetry": "A", "relative_intensity": 71, "raman_active": true, "kinetic_energy": "Ga 61%, Te 35%"}, {"frequency_cm-1": 199, "symmetry": "A", "relative_intensity": 56, "raman_active": true, "kinetic_energy": "Ga 65%, Te 34%"}, {"frequency_cm-1": 206, "symmetry": "A", "relative_intensity": 26, "raman_active": true, "kinetic_energy": "Ga 63%, Te 27%"}, {"frequency_cm-1": 214, "symmetry": "A", "relative_intensity": 46, "raman_active": true, "kinetic_energy": "Ga 75%, Te 24%"}, {"frequency_cm-1": 224, "symmetry": "A", "relative_intensity": 62, "raman_active": true, "kinetic_energy": "Ga 50%, Se 37%", "motion": "stretches Ga–Se"}, {"frequency_cm-1": 229, "symmetry": "A", "relative_intensity": 27, "raman_active": true, "kinetic_energy": "Ga 63%, Se 27%", "motion": "stretches Ga–Se"}, {"frequency_cm-1": 241, "symmetry": "A", "relative_intensity": 99, "raman_active": true, "kinetic_energy": "Mg 82%"}, {"frequency_cm-1": 250, "symmetry": "A", "relative_intensity": 100, "raman_active": true, "kinetic_energy": "Mg 83%"}, {"frequency_cm-1": 276, "symmetry": "A", "relative_intensity": 91, "raman_active": true, "kinetic_energy": "Mg 81%", "motion": "stretches Mg–Se"}]}, "structure": {"cell": {"a": 6.035, "b": 6.106, "c": 7.112, "alpha": 115.06, "beta": 113.86, "gamma": 91.01}, "sites": [["Mg", "1a", 0, 0, 0], ["Ga", "1a", 0.5273, 0.5286, 0.0087], ["Ga", "1a", 0.7612, 0.2862, 0.5197], ["Te", "1a", 0.1496, 0.1425, 0.7354], ["Te", "1a", 0.4024, 0.8855, 0.2875], ["Te", "1a", 0.9106, 0.4336, 0.2848], ["Se", "1a", 0.621, 0.6266, 0.7463]], "relaxed_in": "r²SCAN+rVV10", "starting_structure": "a calculated one from the Open Quantum Materials Database"}, "ground_state": {"method": "r²SCAN+rVV10", "program": "dft", "energy_above_hull_meV_per_atom": 43, "magnetic_order": "none"}, "notes_on_the_results": {"notes": ["The second strongest line, at 241 cm⁻¹, is 99% as strong as the strongest, so a small error could make them change places.", "The Born charges, as means over directions and each element's atoms, are 2.03 for Mg, 2.54 for Ga, −1.65 for Te and −2.15 for Se. A line's dipole needn't follow from the mean Born charges, since their principal values run from −2.18 to −0.74 for Te and from −2.86 to −1.34 for Se."]}, "run_times": {"this_property": ["r²SCAN+rVV10 finite-difference Γ-point phonons with their ground state (7 atoms, 96 k-points): 4.1 min on 16 vCPUs (Intel Xeon).", "r²SCAN DFPT permittivity and Born charges with their ground state (7 atoms, 96 k-points, 180-point k-mesh for the density and further k-points of its own for the field's response): 2.5 min on 16 vCPUs (Intel Xeon).", "Together these used 1.8 vCPU-hours."]}}